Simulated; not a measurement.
{"formula": "CsCeSnSe3", "space_group": "P2_1/m", "property": "orbital make-up of the electronic states", "method": {"name": "r²SCAN+rVV10, with Löwdin's projections of the states", "program": "our DFT code", "known_error": "In our tests on 61 crystals, our DFT code and VASP agreed within 0.05 eV on a centre and 1 point on a share nine times in ten, but another choice of orbitals often changes a share by 10 to 60% of itself, and typically moves a centre by 0.1 eV, or by 0.3 for an early metal's d and 0.7 for a metal's p."}, "notes": ["Our DFT code projects the states on free atoms' orbitals, made orthogonal by Löwdin's method, and our own script averages over energy, so counts and shares are approximate.", "A shell's centre is the mean energy of the middle 80% of its filled states, over all its element's atoms, and its marks are the means around their 10% and 90% points. Its count includes its share of the bonds, so a formally empty shell has one too.", "Energies are from the valence-band top, and states are counted down to −12 eV, or −17 for Cs 5p, Ce 5d, Sn 5s, Sn 5p and Se 4p. A shell may have gaps between its marks, so its centre is a mean and needn't be a level. Weight in a distant band can pull a mark far out, and the centre too.", "The shares of the highest filled and the lowest empty state are means over any states that are degenerate with them. Those within 0.3 eV can differ, since a flatter band nearby can outweigh that state.", "The rest of the states lies in shells that aren't named, such as most elements' outer s, or in no orbital, as between the atoms. Most metals' empty p shells aren't projected on, so their neighbours' counts and shares take in part of that weight.", "The empty d shell of Cs isn't projected on, so the other atoms' shares take in part of that weight.", "The d shell of Ce is wide enough to take in part of the neighbours' states, so its weight in the filled states can be too high.", "These states are calculated without spin–orbit coupling, which would split Ce 4f, Cs 5p, Se 4p and Sn 5p.", "The remaining notes are on the crystal's structure and ground state.", "r²SCAN leaves the 4f electron of trivalent Ce at the Fermi level, which can make an insulator a metal. A partly filled 4f shell has several states in r²SCAN, and a calculation can end in one that is up to 0.1 eV per atom above the lowest.", "Beside the open 4f shell of trivalent Ce, Eu or Yb, the gap in r²SCAN+rVV10 usually opens at the 4f levels, and was 4 to 8 times too narrow in our tests on five oxides.", "r²SCAN+rVV10 can choose the wrong magnetic order, or give one to a crystal that really has none."], "caution": "The crystal's structure or ground state is in some doubt; see the notes after the results.", "values": {"filled_shells": {"Cs 5p": {"electrons_per_atom": 6.0, "centre_eV": -9.46, "lower_mark_eV": -9.7, "upper_mark_eV": -9.2}, "Ce 5d": {"electrons_per_atom": 1.7, "centre_eV": null, "lower_mark_eV": null, "upper_mark_eV": -2.3}, "Ce 4f": {"electrons_per_atom": 1.2, "centre_eV": -0.27, "lower_mark_eV": -2.1, "upper_mark_eV": 0.0}, "Sn 5s": {"electrons_per_atom": 1.6, "centre_eV": -6.9, "lower_mark_eV": -10.7, "upper_mark_eV": -1.5}, "Sn 5p": {"electrons_per_atom": 2.0, "centre_eV": null, "lower_mark_eV": null, "upper_mark_eV": -1.9}, "Se 4p": {"electrons_per_atom": 4.7, "centre_eV": -2.87, "lower_mark_eV": -4.4, "upper_mark_eV": -1.9}}, "shares_within_0.3_eV_of_the_valence_band_top_percent": {"Ce 4f": 99}, "shares_within_0.3_eV_of_the_conduction_band_bottom_percent": {"Sn 5p": 49, "Se 4p": 16, "Sn 5s": 12, "Ce 4f": 7, "Ce 5d": 2, "the rest": 14}, "shares_of_the_highest_filled_state_percent": {"Ce 4f": 100}, "shares_of_the_lowest_empty_state_percent": {"Sn 5p": 52, "Se 4p": 13, "Sn 5s": 11, "Ce 4f": 2, "Ce 5d": 2, "the rest": 21}, "other_spins_edge_below_the_valence_band_top_eV": 0.85, "other_spins_edge_above_the_conduction_band_bottom_eV": 0.03, "top_and_bottom_have_opposite_spins": true}, "structure": {"cell": {"a": 9.198, "b": 4.28, "c": 11.687, "beta": 108.77}, "sites": [["Cs", "2e", 0.2361, 0.25, 0.2738], ["Ce", "2e", 0.6436, 0.25, 0.1534], ["Sn", "2e", 0.1356, 0.25, 0.5605], ["Se", "2e", 0.1123, 0.25, 0.7792], ["Se", "2e", 0.5888, 0.25, 0.8923], ["Se", "2e", 0.6635, 0.25, 0.4166]], "relaxed_in": "r²SCAN+rVV10", "starting_structure": "a calculated one from the Alexandria database"}, "ground_state": {"method": "r²SCAN+rVV10", "program": "our DFT code", "energy_above_hull_meV_per_atom": 23, "magnetic_order": "ferromagnetic", "kind_of_order_is_decided_in_this_method": false}, "notes_on_the_results": {"notes": ["Part of Ce 5d lies far down, among the s bands, which pull its lower mark down to −12.2 eV, and can pull its centre too, which comes out at −3.89 eV, so neither is given as a value.", "Part of Sn 5p lies far down, among the s bands, which pull its lower mark down to −11.8 eV, and can pull its centre too, which comes out at −4.43 eV, so neither is given as a value.", "The highest energy at which Cs 5p holds most of the states is −9.16 eV, and the next band begins 0.80 eV above that.", "The remaining notes are on the crystal's structure and ground state.", "The magnetic order is undecided, since the lowest states are too close to rank with confidence."]}, "run_times": {"this_property": ["Our DFT code, r²SCAN+rVV10 single point with density of states (12 atoms, 84 k-points, 455-point k-mesh for the density of states, spin-polarised): 3.1 min on 16 vCPUs (Intel Xeon)."]}}